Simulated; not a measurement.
{"formula": "AgSnTe2", "space_group": "R-3m", "property": "Bader charges", "method": {"name": "r²SCAN+rVV10, with Bader's analysis of the density", "program": "our DFT code", "known_error": "In our tests on over 100 crystals, our DFT code's and VASP's mean charges of an element differed by 0.01 e in the median, and by about 0.3 e at most, in perchlorates, where our DFT code's match a calculation with all the electrons."}, "notes": ["A Bader charge is not an oxidation state: in a salt it's usually smaller, and in an alloy it also counts how the atoms share the space.", "Our own script averages the atoms' charges, and gives any maximum of the density on a bond between two like atoms of a non-metal or metalloid to those atoms.", "Electrons between the atoms, as in an electride, count as an atom's unless the density has a maximum there.", "The values leave out spin–orbit coupling."], "caution": "The crystal's structure or ground state is in some doubt; see the notes after the results.", "values": {"mean_charges_e": {"Ag": 0.2, "Sn": 0.74, "Te": -0.47}, "mean_basin_volumes_Å3": {"Ag": 20.3, "Sn": 23.1, "Te": 32.7}}, "structure": {"cell": {"a": 4.263, "c": 20.75}, "sites": [["Ag", "3a", 0, 0, 0], ["Sn", "3b", 0, 0, 0.5], ["Te", "6c", 0, 0, 0.2539]], "relaxed_in": "r²SCAN+rVV10", "starting_structure": "a calculated one from the Open Quantum Materials Database"}, "ground_state": {"method": "r²SCAN+rVV10", "program": "our DFT code", "energy_above_hull_meV_per_atom": 0, "magnetic_order": "none"}, "notes_on_the_results": {"notes": ["The remaining notes are on the crystal's structure and ground state.", "Learned potentials relaxed some other structures of this formula and put them higher, and DFT didn't calculate them, so one may still be lower."]}, "run_times": {"this_property": ["Our DFT code, r²SCAN+rVV10 single point with Bader charges (4 atoms, 2,048 k-points): 32 s on 4 vCPUs (AMD EPYC)."]}}